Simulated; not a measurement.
{"formula": "K3Cu2CoF9", "space_group": "P4/mmm", "property": "magnetic ordering temperature, exchange couplings and magnons", "method": {"name": "r²SCAN+U (U = 3 eV on Cu and 2.3 eV on Co) fit to collinear orders' energies, with a classical Monte Carlo", "program": "The DFT code and UppASD 6.0.2", "known_error": "On oxides and fluorides with a U it was mostly too low, and came within a quarter of the measured ordering temperature for 7 of 9 in our first test but only 1 of 11 in a second, where it gave 0.1 to 2 times the measured one, and it was far too high for a ferromagnetic iodide."}, "notes": ["The couplings are from the energies of collinear orders, with the relaxed crystal held. 13 runs were made, in cells of up to 60 atoms. The k-meshes have 12 to 25 points.", "The Curie–Weiss temperature is much rougher than an ordering temperature, and can have the wrong sign where couplings compete.", "With a U the couplings and magnons may still be too strong. Classical spins order too low, which can hide that in the temperature.", "The remaining notes are on the crystal's structure and ground state.", "In our tests on five chlorides and bromides, the gap in r²SCAN with a U was up to 1.5 eV too narrow. We have tested no fluoride, whose gap may be several eV too narrow.", "r²SCAN+U can choose the wrong magnetic order, or give one to a crystal that really has none.", "Where Cu is beyond divalent, the gap and the moments can be false: r²SCAN with a U gave both to LaCuO₃, whose films are paramagnetic metals (Wang et al., arXiv:2504.07369, 2025)."], "structure": {"cell": {"a": 4.11, "c": 11.703}, "sites": [["K", "1a", 0, 0, 0], ["K", "2g", 0, 0, 0.3259], ["Cu", "2h", 0.5, 0.5, 0.164], ["Co", "1d", 0.5, 0.5, 0.5], ["F", "1c", 0.5, 0.5, 0], ["F", "2e", 0, 0.5, 0.5], ["F", "2h", 0.5, 0.5, 0.3272], ["F", "4i", 0, 0.5, 0.1642]], "relaxed_in": "r²SCAN+U (U = 3 eV on Cu and 2.3 eV on Co)", "starting_structure": "a calculated one, made by putting other elements into a structure from the Materials Project or the Crystallography Open Database and relaxing it with the learned potential PET-OMat"}, "values": {"neel_temperature_K": null}, "ground_state": {"method": "r²SCAN+U", "program": "dft", "energy_above_hull_meV_per_atom": 19, "magnetic_order": "antiferromagnetic"}, "notes_on_the_results": {"notes": ["Without a U, this fit gave KCuF₃ five times its measured temperature, so with spins on Cu none of the figures below is given as a value.", "They are fitted to E = −Σ J e·e over pairs of unit vectors, so a positive J favours parallel spins. There are 7 couplings, out to 5.8 Å, which take in those of longer bonds. The fit has no separate term for one bond within that reach, at 5.81 Å, so its coupling is either missing or taken in by others. The fit misses the energies by 0.21 meV per spin, where those energies span 51 meV per spin. The spins are Cu 1.0 and Co 3.0 μB, by the orders' net moments.", "The chief couplings in meV, each with the first atom's number of such neighbours and how their spins lie: Cu–Cu −23.5 (1 at 3.84 Å, opposed), −0.7 (4 at 4.11 Å, opposed), −0.16 (4 at 5.62 Å, parallel), −0.38 (4 at 5.81 Å, parallel); Cu–Co −17.7 (1 at 3.93 Å, opposed), −0.21 (4 at 5.69 Å, parallel); Co–Co −7.6 (4 at 4.11 Å, opposed).", "All of one atom's couplings add up to: Cu +40.9, Co +64.1 meV. In such a sum each counts as positive where it favours this order. In the model, parallel spins lie 51 meV per spin above this order, with the structure held.", "In the model this order is stable against every small turn, so no spiral, canting or other order lies lower.", "In a classical Monte Carlo (UppASD) it orders at 104 K, against 198 K in mean field. The Curie–Weiss temperature is −194 K for these classical spins.", "Magnons, by UppASD's linear spin-wave theory without anisotropy: their band is 73 meV wide, and long waves travel at 28 km/s in the fastest direction and 9.8 in the slowest.", "With the same couplings, quantum spins that all had one S would have mean-field and Curie–Weiss temperatures (S + 1)/S times as large as these classical ones. But the model's moments differ in size, and if the real spins do too, no such factor holds."]}, "run_times": {"this_property": ["r²SCAN+U single point, 13 runs (spin-polarised): from 7 s (30 atoms, 25 k-points) to 91 s (60 atoms, 18 k-points) on 16 vCPUs, summing to 8.7 min.", "UppASD, classical Heisenberg Monte Carlo temperature scan with the model's ground state and spin waves (6 spins and 50 couplings per cell, supercells of some thousands of spins): 47 s on 16 vCPUs (AMD EPYC).", "Together these used 2.5 vCPU-hours."]}}